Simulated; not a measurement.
{"formula": "SrMg2Zn", "space_group": "Cmcm", "property": "relaxed structure and formation energy", "method": {"name": "r²SCAN", "program": "dft", "known_error": "On alloys and other crystals with few anions or none in our tests, it missed measured formation enthalpies by 0.05 eV per atom and volumes by 1.5% on average. Its competing phases and elements may have used one too. Put on one zero, their energies agreed within 0.13 meV per atom in nine of ten, but about one magnetic run in fifty ended in another state."}, "notes": ["A learned potential took the relaxation's first steps, and DFT finished it. No distortion of lower symmetry was looked for, except any that an order of spins or orbitals brings, so the crystal may be unstable against one.", "The hull is built from a list of measured and predicted phases of these elements, in the same method. Most of those were relaxed by a learned potential and then loosely by DFT, which in a few left the potential's cell as it was.", "The states at the Fermi level are averaged over about 0.1 eV.", "The formation energy is relative to fcc Sr (ferromagnetic in r²SCAN, unlike the real metal; the moments lower that metal by about 8 meV per Sr atom), hcp Mg and hcp Zn.", "Our list of phases has no other structure of this formula, so none was compared."], "structure": {"cell": {"a": 4.521, "b": 11.472, "c": 8.254}, "sites": [["Sr", "4c", 0, 0.0503, 0.25], ["Mg", "8f", 0, 0.3373, 0.059], ["Zn", "4c", 0, 0.7661, 0.25]], "relaxed_in": "r²SCAN", "before_relaxation": {"source": "a calculated one from the Alexandria database", "space_group": "Cmcm", "cell": {"a": 4.485, "b": 11.39, "c": 8.411}, "sites": [["Sr", "4c", 0, 0.0534, 0.25], ["Mg", "8f", 0, 0.3433, 0.057], ["Zn", "4c", 0, 0.7677, 0.25]]}}, "values": {"formation_energy_eV_per_atom": -0.156, "energy_above_hull_meV_per_atom": 0, "cohesive_energy_eV_per_atom": 1.83, "band_gap_eV": 0.0, "states_at_fermi_level_per_eV_per_atom": 0.54, "unenhanced_sommerfeld_coefficient_mJ_per_K2_per_mol_of_atoms": 1.26, "density_g_per_cm3": 3.13, "volume_Å3_per_atom": 26.76, "magnetic_order": "none", "dimensions_of_bonding": 3, "is_polar": false, "nearest_neighbours_Å": {"Mg–Zn": 2.81, "Sr–Zn": 3.26}, "neighbours": {"Sr": "3 Zn (1 at 3.26 and 2 at 3.35 Å) and 10 Mg (4 at 3.64, 2 at 3.65 and 4 at 3.68 Å)", "Mg": "3 Zn (1 at 2.81 and 2 at 2.87 Å), 3 Mg (1 at 3.15 and 2 at 3.17 Å) and 5 Sr (2 at 3.64, 1 at 3.65 and 2 at 3.68 Å)", "Zn": "6 Mg (2 at 2.81 and 4 at 2.87 Å) and 3 Sr (1 at 3.26 and 2 at 3.35 Å)"}, "lowest_mixture_of_other_formulas": [{"formula": "SrMg2Zn2", "space_group": "I4/mmm", "share_of_atoms": 0.625, "formation_energy_eV_per_atom": -0.178, "structure_is_from": "OQMD"}, {"formula": "SrMg2", "space_group": "P6_3/mmc", "share_of_atoms": 0.375, "formation_energy_eV_per_atom": -0.111, "structure_is_from": "the Materials Project"}], "energy_above_that_mixture_meV_per_atom": -3}, "notes_on_the_results": {"notes": ["The relaxed crystal is itself among the listed phases, one from Alexandria.", "No moments survive from a start with parallel spins."]}, "run_times": {"relaxation_and_ground_state": ["The learned potential PET-MAD, first guess at the structure, which DFT may not use (8 atoms): 10 s on 4 vCPUs (Intel Xeon).", "r²SCAN single point, 4 runs (8 atoms): from 9 s (162 k-points, light settings) to 22 s (48 k-points, spin-polarised) on 4 vCPUs (AMD EPYC), summing to 69 s.", "r²SCAN relaxation, 2 runs (8 atoms): 9 s (240 k-points, 5 steps) and 16 s (480 k-points, 4 steps) on 16 vCPUs (AMD EPYC).", "r²SCAN single point with band energies (8 atoms, 240 k-points, bands at 172 k-points): 11 s on 16 vCPUs (AMD EPYC).", "Together these used 15 vCPU-minutes."]}}